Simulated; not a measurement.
{"formula": "Y2BrCl2", "space_group": "C2/m", "property": "Bader charges", "method": {"name": "r²SCAN+rVV10, with Bader's analysis of the density", "program": "our DFT code", "known_error": "In our tests on over 100 crystals, our DFT code's and VASP's mean charges of an element differed by 0.01 e in the median, and by about 0.3 e at most, in perchlorates, where our DFT code's match a calculation with all the electrons."}, "notes": ["A Bader charge is not an oxidation state: in a salt it's usually smaller, and in an alloy it also counts how the atoms share the space.", "Our own script averages the atoms' charges, and gives any maximum of the density on a bond between two like atoms of a non-metal or metalloid to those atoms."], "caution": "Some of these results are doubtful; see the notes after them.", "values": {"mean_charges_e": {"Y": null, "Br": -0.75, "Cl": -0.81}, "mean_basin_volumes_Å3": {"Y": 19.9, "Br": 34.7, "Cl": 27.0}, "electrons_outside_the_atoms_per_formula_unit": null}, "structure": {"cell": {"a": 15.039, "b": 3.864, "c": 10.283, "beta": 117.23}, "sites": [["Y", "4i", 0.0904, 0, 0.4511], ["Y", "4i", 0.3653, 0, 0.2136], ["Br", "4i", 0.1497, 0, 0.0134], ["Cl", "4i", 0.2713, 0, 0.3853], ["Cl", "4i", 0.4469, 0, 0.7563]], "relaxed_in": "r²SCAN+rVV10", "starting_structure": "a calculated one from the Open Quantum Materials Database"}, "ground_state": {"method": "r²SCAN+rVV10", "program": "our DFT code", "energy_above_hull_meV_per_atom": 0, "magnetic_order": "none"}, "notes_on_the_results": {"notes": ["The density has maxima away from the nuclei, whose 0.44 electrons per formula unit belong to no atom.", "Some are so faint that a small change of the density could remove them. Y has +1.41 e with them and about +1.19 without, so its charge is not settled.", "The basins leave out 3% of the cell, where the density is under 0.001 electrons per bohr³ or belongs to no atom.", "The remaining notes are on the crystal's structure and ground state.", "The crystal's strongest bonds, judged by their lengths, formed layers before its relaxation, and now form a three-dimensional network.", "At its size, the gap in r²SCAN+rVV10 is typically 20 to 40% too narrow, by our tests, and can be under half the real one."]}, "run_times": {"this_property": ["Our DFT code, r²SCAN+rVV10 single point with Bader charges (10 atoms, 160 k-points): 12 s on 16 vCPUs (Intel Xeon)."]}}